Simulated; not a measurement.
{"formula": "KLiNpF6", "space_group": "P-31c", "property": "magnetic ground state among collinear orders", "method": {"name": "r²SCAN", "program": "dft", "known_error": "On compounds of Ce, Yb and the actinides in our tests, it told rightly whether a magnet has a net moment or is an antiferromagnet in 29 of 41, and gave moments to 30 of 43 that have no magnetic order."}, "notes": ["The moments are spins alone, and a site's is that within a sphere whose radius is about 0.4 of its atom's shortest bond.", "The values with spin–orbit coupling rest on a further run, with no atom moved and the spins started along c. All the others leave it out. A small change in an actinide's spin doesn't show that the coupling matters little.", "A partly filled 5f shell has several states in r²SCAN, and a calculation can end in one that is up to 0.1 eV per atom above the lowest, with another gap and another ranking of the magnetic orders.", "The moments on neptunium are the spins alone, without the orbital moment, which opposes the spin and is usually as large or larger. The real moments on neptunium, and their order, may be quite different, or they may vanish.", "r²SCAN puts the filled 5f levels of neptunium too high and the empty ones too low, so the real gap may be much wider than r²SCAN's, as it was by 1.5 to 2 eV in our tests of three dioxides.", "With spin–orbit coupling a gap in r²SCAN is usually too narrow, so it needn't be nearer the real one than the gap without."], "caution": "Some of these results are doubtful; see the notes after them.", "values": {"magnetic_order": "ferromagnetic", "kind_of_order_is_decided_in_this_method": false, "net_moment_μB_per_formula_unit": 3.0, "magnetisation_T": 0.23, "site_moments_μB": {"Np": 2.57}, "with_spin_orbit": {"sizes_of_spin_moments_μB": {"Np": 2.44}, "net_spin_moment_μB_per_formula_unit": 2.87}, "without_it_on_the_same_k_points": {"sizes_of_spin_moments_μB": {"Np": 2.57}, "net_spin_moment_μB_per_formula_unit": 3.0}, "list_of_orders": [{"order": "spins opposed in 2/3 of the Np–Np pairs at 5.56 Å and 2/3 at 6.59 Å", "energy_meV_per_magnetic_atom": -770}, {"order": "spins opposed in 2/3 of the Np–Np pairs at 5.56 Å and half at 6.59 Å", "energy_meV_per_magnetic_atom": -770}, {"order": "spins opposed in 2/3 of the Np–Np pairs at 5.56 Å and 1/3 at 6.59 Å", "energy_meV_per_magnetic_atom": -560}, {"order": "spins opposed in none of the Np–Np pairs at 5.56 Å and all at 6.59 Å", "energy_meV_per_magnetic_atom": -385}, {"order": "parallel spins", "energy_meV_per_magnetic_atom": 0}]}, "structure": {"cell": {"a": 5.579, "c": 11.39}, "sites": [["K", "2b", 0, 0, 0], ["Li", "2c", "1/3", "2/3", 0.25], ["Np", "2d", "2/3", "1/3", 0.25], ["F", "12i", 0.0155, 0.3749, 0.1492]], "relaxed_in": "r²SCAN", "starting_structure": "a calculated one from the Alexandria database"}, "ground_state": {"method": "r²SCAN", "program": "dft", "energy_above_hull_meV_per_atom": 86}, "notes_on_the_results": {"notes": ["By their coarse meshes of k-points, the list's energies can be several meV off.", "The magnetic order is undecided, since the lowest states are too close to rank with confidence. One of them has opposed spins and no net moment, and the values are for another.", "This is the lowest state found from nine collinear starts. The list's distances and energies, per Np, are from rougher runs with fewer k-points, on the structure relaxed from parallel spins. With the two compared states relaxed and with the full k-points, the best other state lies 0.1 meV per Np higher. The list leaves out further states, from 0.0 up. In the list, the states at −385 and 0 are metals.", "The list's differences are far larger than the final runs', so its states probably have other fillings of the orbitals, and those differences aren't couplings of the spins."]}}